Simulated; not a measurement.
{"formula": "LiAsF6·H2O", "space_group": "Imma", "property": "Bader charges", "method": {"name": "r²SCAN, with Bader's analysis of the density", "program": "our DFT code", "known_error": "In our tests on over 100 crystals, our DFT code's and VASP's mean charges of an element differed by 0.01 e in the median, and by about 0.3 e at most, in perchlorates, where our DFT code's match a calculation with all the electrons."}, "notes": ["A Bader charge is not an oxidation state: in a salt it's usually smaller, and in an alloy it also counts how the atoms share the space.", "Our own script averages the atoms' charges, and gives any maximum of the density on a bond between two like atoms of a non-metal or metalloid to those atoms.", "The remaining notes are on the crystal's structure and ground state.", "The gap of a halide in r²SCAN is typically 25 to 35% too narrow, by our tests."], "structure": {"cell": {"a": 7.406, "b": 10.491, "c": 6.13}, "sites": [["Li", "4c", 0.25, 0.25, 0.25], ["H", "8h", 0, 0.1766, 0.5142], ["As", "4a", 0, 0, 0], ["O", "4e", 0, 0.25, 0.418], ["F", "8h", 0, 0.0293, 0.7221], ["F", "16j", 0.1663, 0.1157, 0.035]], "relaxed_in": "r²SCAN", "starting_structure": "a measured one from the Crystallography Open Database"}, "values": {"mean_charges_e": {"Li": 0.92, "H": 0.63, "As": 3.28, "O": -1.24, "F": -0.7}, "mean_basin_volumes_Å3": {"Li": 3.0, "H": 2.2, "As": 5.0, "O": 16.7, "F": 14.3}}, "ground_state": {"method": "r²SCAN", "program": "our DFT code", "energy_above_hull_meV_per_atom": 0, "magnetic_order": "none"}, "notes_on_the_results": {"notes": ["The basins leave out 3% of the cell, where the density is under 0.001 electrons per bohr³."]}, "run_times": {"this_property": ["Our DFT code, r²SCAN single point with Bader charges (22 atoms, 160 k-points): 24 s on 4 vCPUs (AMD EPYC)."]}}